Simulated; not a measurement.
{"formula": "Ni2Mn3Cr(PO4)6", "space_group": "P1", "property": "orbital make-up of the electronic states", "method": {"name": "r²SCAN+U (U = 2.4 eV on Ni, 1.7 eV on Mn and 1 eV on Cr), with Löwdin's projections of the states", "program": "our DFT code", "known_error": "In our tests on eleven compounds of Cr to Ni, VASP's U, which acts on other orbitals than our DFT code's, gave the d states 1 to 9 points more of the valence edge, in one made the lowest empty state another band's, and moved the d states' centre up by up to 0.4 eV and the anion's p down by up to 0.6 in the five where those were compared, while another choice of orbitals often changes a share by 10 to 60% of itself."}, "notes": ["Our DFT code projects the states on free atoms' orbitals, made orthogonal by Löwdin's method, and our own script averages over energy, so counts and shares are approximate.", "A shell's centre is the mean energy of the middle 80% of its filled states, over all its element's atoms, and its marks are the means around their 10% and 90% points. Its count includes its share of the bonds, so a formally empty shell has one too.", "What a shell has below the lowest energy that is counted, as in the 2s bands of N, O and F, is left out, so its count can be short.", "Energies are from the valence-band top, and states are counted down to −12 eV. A shell may have gaps between its marks, so its centre is a mean and needn't be a level. Weight in a distant band can pull a mark far out, and the centre too.", "The U lowers the filled states of the shell that it acts on and raises the empty ones, so these figures depend on its size.", "The shares of the highest filled and the lowest empty state are means over any states that are degenerate with them. Those within 0.3 eV can differ, since a flatter band nearby can outweigh that state.", "The rest of the states lies in shells that aren't named, such as most elements' outer s, or in no orbital, as between the atoms. Most metals' empty p shells aren't projected on, so their neighbours' counts and shares take in part of that weight.", "The remaining notes are on the crystal's structure and ground state.", "In our tests on oxides, the gap in r²SCAN with a U missed measured ones by 0.5 eV on average, and was about as often too wide as too narrow.", "r²SCAN+U can choose the wrong magnetic order, or give one to a crystal that really has none.", "With a U, an order of the d orbitals can distort a crystal far more than it really does."], "caution": "The crystal's structure or ground state is in some doubt; see the notes after the results.", "values": {"filled_shells": {"Ni 3d": {"electrons_per_atom": 8.2, "centre_eV": -3.7, "lower_mark_eV": -6.3, "upper_mark_eV": -2.3}, "Mn 3d": {"electrons_per_atom": 4.8, "centre_eV": -4.82, "lower_mark_eV": -7.7, "upper_mark_eV": -1.7}, "Cr 3d": {"electrons_per_atom": 4.0, "centre_eV": -2.49, "lower_mark_eV": -6.6, "upper_mark_eV": -0.3}, "P 3p": {"electrons_per_atom": 1.0, "centre_eV": -6.18, "lower_mark_eV": -7.8, "upper_mark_eV": -3.2}, "O 2p": {"electrons_per_atom": 5.0, "centre_eV": -4.02, "lower_mark_eV": -7.9, "upper_mark_eV": -1.4}}, "shares_within_0.3_eV_of_the_valence_band_top_percent": {"O 2p": 46, "Mn 3d": 38, "Cr 3d": 8, "P 3p": 2, "Ni 3d": 1, "the rest": 7}, "shares_within_0.3_eV_of_the_conduction_band_bottom_percent": {"Mn 3d": 57, "O 2p": 29, "P 3p": 2, "Cr 3d": 1, "the rest": 11}, "shares_of_the_highest_filled_state_percent": {"O 2p": 49, "Mn 3d": 43, "P 3p": 1, "Ni 3d": 1, "the rest": 6}, "shares_of_the_lowest_empty_state_percent": {"Mn 3d": 61, "O 2p": 24, "P 3p": 3, "Ni 3d": 1, "the rest": 12}, "other_spins_edge_below_the_valence_band_top_eV": 0.28, "other_spins_edge_above_the_conduction_band_bottom_eV": 0.24, "top_and_bottom_have_opposite_spins": false}, "structure": {"cell": {"a": 8.271, "b": 8.301, "c": 8.386, "alpha": 60.45, "beta": 61.02, "gamma": 61.19}, "sites": [["Ni", "1a", 0, 0, 0], ["Ni", "1a", 0.4994, 0.4993, 0.5037], ["Mn", "1a", 0.1351, 0.1425, 0.1471], ["Mn", "1a", 0.6396, 0.6427, 0.6433], ["Mn", "1a", 0.856, 0.8583, 0.8624], ["Cr", "1a", 0.3587, 0.3599, 0.3629], ["P", "1a", 0.0389, 0.751, 0.4663], ["P", "1a", 0.2481, 0.5422, 0.9614], ["P", "1a", 0.4592, 0.0369, 0.7501], ["P", "1a", 0.5413, 0.9569, 0.2513], ["P", "1a", 0.7475, 0.4609, 0.0409], ["P", "1a", 0.9505, 0.2511, 0.5499], ["O", "1a", 0.0472, 0.9178, 0.2666], ["O", "1a", 0.0815, 0.7437, 0.9423], ["O", "1a", 0.1134, 0.3098, 0.5149], ["O", "1a", 0.1919, 0.3776, 0.9928], ["O", "1a", 0.2399, 0.5915, 0.4498], ["O", "1a", 0.2607, 0.0417, 0.9069], ["O", "1a", 0.3066, 0.5115, 0.1202], ["O", "1a", 0.3808, 0.9831, 0.1949], ["O", "1a", 0.4087, 0.5673, 0.7575], ["O", "1a", 0.4494, 0.2399, 0.5902], ["O", "1a", 0.51, 0.119, 0.3062], ["O", "1a", 0.5099, 0.8839, 0.6683], ["O", "1a", 0.5642, 0.7521, 0.4167], ["O", "1a", 0.5887, 0.4483, 0.2407], ["O", "1a", 0.6166, 0.9924, 0.8259], ["O", "1a", 0.6724, 0.5096, 0.8835], ["O", "1a", 0.7443, 0.9362, 0.0869], ["O", "1a", 0.7462, 0.4137, 0.5771], ["O", "1a", 0.8237, 0.6167, 0.9995], ["O", "1a", 0.8817, 0.6779, 0.5049], ["O", "1a", 0.909, 0.2613, 0.0488], ["O", "1a", 0.9348, 0.0833, 0.7523], ["O", "1a", 0.9699, 0.1958, 0.3953], ["O", "1a", 0.997, 0.8183, 0.6256]], "relaxed_in": "r²SCAN+U (U = 2.4 eV on Ni, 1.7 eV on Mn and 1 eV on Cr)", "starting_structure": "a calculated one from the Materials Project"}, "ground_state": {"method": "r²SCAN+U", "program": "our DFT code", "energy_above_hull_meV_per_atom": 30, "magnetic_order": "ferrimagnetic"}, "notes_on_the_results": {"notes": ["The remaining notes are on the crystal's structure and ground state.", "The crystal's relaxation began in space group R3 with 36 atoms in the primitive cell, and didn't keep that symmetry.", "The electrons with a U may settle in several states, and this is the lowest that a search found in this cell."]}, "run_times": {"this_property": ["Our DFT code, r²SCAN+U single point with density of states (36 atoms, 5×5×5 k-mesh, 8×8×8 k-mesh for the density of states, spin-polarised): 12 min on 16 vCPUs (AMD EPYC)."]}}